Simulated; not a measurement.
{"subject": "A step of wet etching: the Si–N bond of Si(SiH₃)₂(NH₂)–NHSiH₃, attacked in water by H₃PO₄, with 3 further water molecules", "context": "The cluster is a free molecule that stands for one site of silicon-rich nitride, with no lattice to hold it. The etchant is met in hot phosphoric acid. Clusters and etchants are crossed systematically, so this needn't be a workable etch, and one step's rate isn't a film's etch rate.", "cluster_smiles": "N[Si:1]([SiH3])([SiH3])[NH:2][SiH3]", "etchant_smiles": "[OH:3]P(O)(O)=O", "numbered_atoms": "1 is the centre, 2 leaves it, and 3 or an atom like it attacks. Protons on N, O, S and halogens are free to move, so the names are of the starting forms.", "total_charge": 0, "method": {"search": "A learned potential (OrbMol-v2), with a correction for the solvent that we fitted to DFT, searched at random for the complexes, intermediates and saddles, with protons passing directly or by way of the other molecules. It kept only paths on which the named etchant breaks the named bond, though a water may bind the centre too, and which leave the cluster's other bonds whole. So an attack by another of the molecules, on another bond or on a capping group may be faster. Most of that search ran on a quicker network that we taught to copy the potential, which then refined the lowest. All structures are closed shells, so no path by way of radicals, or of the solid's own electrons and holes, was searched.", "structures_and_vibrations": "B3LYP-D4 in PySCF, in a C-PCM continuum of water with SMD's radii (but at least 2 Å for metals), then converged the lowest candidates, followed each saddle downhill to both its ends by relaxations in short steps, and gave the vibrations, by differences of its forces. Its basis is def2-SVP on H to F, and def2-TZVP on heavier atoms without the main groups' f functions, with diffuse functions on N, chalcogens and halogens. Every structure, vibration and energy here is from DFT or beyond. ", "energies": "Final energies are single points by PySCF, in the def2-TZVPD basis with density fitting, in SMD's continuum of water at 25 °C, with SMD18's radii for Br and I and at least 2 Å for each metal. Elements past Kr have def2's scalar-relativistic core potentials, and there is no other relativity, no spin–orbit coupling and no counterpoise correction. The second continuum is C-PCM, with 1.2 times the van der Waals radii (1.32 Å for H, and at least 2.4 Å for metals) and no surface tensions. The values in a vacuum are on the same structures. There most ions with two or more negative charges don't bind their last electrons, which only the basis holds in. CCSD(T) is a composite estimate of its basis limit in a vacuum, with ωB97M-V's solvation energy added: Hartree–Fock in quadruple zeta, MP2's correlation extrapolated from triple and quadruple zeta (both by PySCF), and Psi4's DLPNO-CCSD(T) less its local MP2 in triple zeta, with its normal cut-offs, but for a tight one on pairs and looser ones on triples. The bases are jun-cc-pV(n+d)Z for H, B to F and Al to Cl, cc-pwCVnZ for the d block, and aug-cc-pwCVnZ less its highest diffuse shell for the heavier p block, with core potentials from Cu on. The d block's outer cores and the heavier p block's d shells are correlated, and other cores are frozen. On 14 small reactions of ours, the local approximation was 0.014 eV (0.6% of their mean size) from canonical CCSD(T) on average, and at most 0.04 eV (3%), and bound every complex a little too weakly.", "charges_and_bond_orders": "Charges, Wiberg's bond orders (both in intrinsic atomic orbitals) and frontier levels are ωB97M-V's in SMD. Atoms are numbered by their lines in that point's own structure, and angles are in degrees.", "free_energies": "A free energy adds to each method's energy the zero-point and thermal terms of a rigid rotor and harmonic oscillator, with Grimme's free-rotor entropy for soft modes, at 1 mol/L. Each state is the lowest arrangement that was found for it, with no symmetry number or entropy of conformers, so values are for one bond. Changes of conformer and of hydrogen bonds, the moves of protons away from an intermediate's centre or within the reactants' and products' complexes, and a metal's uptake of water are all taken to be fast.", "barriers_and_rates": "The barrier is the largest rise in free energy along the path, from the separate reactants, their complex, or any intermediate that is reached before that rise's top. B3LYP-D4, with estimated thermal terms, judges which minima off the path are so reached. But where such a minimum seemed deep enough to raise the barrier, and its way in lay within about 30 kJ/mol of that top, ωB97M-V at 25 °C settles it for all methods. Every method's barrier is along the path that is lowest by ωB97M-V, which needn't be its own lowest. Rates are Eyring's, with no tunnelling or recrossing. The continuum is that of pure water at 25 °C at every temperature, which is a rough stand-in for a hot or concentrated bath, and its own entropy is counted in the energy. Bringing molecules together costs a gas's entropy here, so a barrier from the separate reactants probably grows too fast with temperature, by roughly 15 kJ/mol in 100 K, and these rates give no reliable activation energy."}, "known_errors": "These calculations missed their check against measurements, in every method. On 31 measured rates of molecules in water, ωB97M-V's barriers are 13 kJ/mol (17%) off on average, which is over a hundredfold in rate. It orders 49 of 53 clearly different pairs of molecules' rates rightly, but its differences are about as far off as the measured ones are large. Against 19 etch rates of Si, Ge and their compounds, each taken as one site's barrier, it's 27 kJ/mol (30%) off, and orders only 16 of 21 clear pairs rightly, so it doesn't predict selectivities. Its 22 activation energies are 30 kJ/mol (51%) too low on average. No molecule tested an oxidation, fluoride's attack on Si, or any bond of Si or Ge but Si–O, and nothing tested HfO₂, ZrO₂, a low-k film or any III–V compound but AlN. For Si–N bonds, ωB97M-V's barriers are 38 kJ/mol (40%) too low on average against six etch rates of silicon nitride, and they wrongly make it faster than silica in dilute HF. In our own tests, three new searches in place of the one, with an earlier and less thorough way of following them up, moved 102 barriers by 4 kJ/mol (6%) on average, 13 of them by over 10, and by at most 26. Converging and vibrating the structures again in a triple-zeta basis on every atom moved 21 smaller cases' barriers by 1.2 kJ/mol (1.4%) on average, and by at most 4. The forces leave out the grid's response. Adding it, on a finer grid, moved 34 structures' free energies by 0.3 kJ/mol on average (0.4% of a typical barrier), and by at most 3.", "separate_reactants": {"about": "The zero of every level is the cluster alone at 1 mol/L, and the etchant together with its waters at 1 mol/L, each in the continuum.", "cluster": {"centre": "Si2", "centre's_charge": 0.91, "centre's_neighbours": [{"atoms": "Si2–N5", "group": "NH(Si), which leaves", "length_ang": 1.744, "bond_order": 0.79, "charge": -1.18, "hydrogen_bonds_accepted": 0}, {"atoms": "Si2–N1", "group": "NH₂", "length_ang": 1.729, "bond_order": 0.86, "charge": -1.03, "hydrogen_bonds_accepted": 0, "angle_from_the_leaving_atom": 118}, {"atoms": "Si2–Si3", "group": "SiH₃", "length_ang": 2.348, "bond_order": 0.95, "charge": 0.35, "angle_from_the_leaving_atom": 107}, {"atoms": "Si2–Si4", "group": "SiH₃", "length_ang": 2.35, "bond_order": 0.95, "charge": 0.34, "angle_from_the_leaving_atom": 109}], "highest_filled_eV": -9.337, "lowest_empty_eV": 0.945}, "etchant_with_its_waters": {"molecules": "H₃PO₄ + 3 H₂O", "highest_filled_eV": -11.023, "imaginary_modes_counted_as_real_per_cm": ["14i"]}}, "mechanism": "associative: the centre takes a new group, and the bond breaks afterwards", "lowest_path_found": [{"point": "the reactants' complex", "molecules": "Si₄H₁₃N₂⁺ + H₂PO₄⁻ + 3 H₂O", "free_energy_at_25_C_kJ_per_mol": {"ωB97M-V": 1.5, "PBE0-D3(BJ)": -6.9, "r²SCAN-D4": -5.9, "LC-ωPBE-D3(BJ)": -4.4, "ωB97M-V in C-PCM": 3.6}, "energy_without_thermal_terms_by_ωB97M-V_kJ_per_mol": -71.2, "centre": "Si2", "centre's_charge": 0.85, "centre's_neighbours": [{"atoms": "Si2–N5", "group": "NH(Si), which leaves", "length_ang": 1.706, "bond_order": 0.91, "charge": -1.16, "hydrogen_bonds_accepted": 0}, {"atoms": "Si2–N1", "group": "NH₃", "length_ang": 1.87, "bond_order": 0.59, "charge": -0.78, "hydrogen_bonds_accepted": 0, "angle_from_the_leaving_atom": 107}, {"atoms": "Si2–Si3", "group": "SiH₃", "length_ang": 2.35, "bond_order": 0.97, "charge": 0.39, "angle_from_the_leaving_atom": 113}, {"atoms": "Si2–Si4", "group": "SiH₃", "length_ang": 2.355, "bond_order": 0.96, "charge": 0.39, "angle_from_the_leaving_atom": 112}]}, {"point": "held point 1", "what": "No lower saddle was found for this part, in which Si2–O11 forms. In its place this is the structure relaxed with Si2–O11 held apart, from which DFT falls to the bonded side when it's let go.", "force_left_on_that_bond_eV_per_ang": 0.1, "free_energy_at_25_C_kJ_per_mol": {"ωB97M-V": 19.1, "PBE0-D3(BJ)": 16.3, "r²SCAN-D4": 15.4, "LC-ωPBE-D3(BJ)": 15.2, "ωB97M-V in C-PCM": 27.7}, "energy_without_thermal_terms_by_ωB97M-V_kJ_per_mol": -51.4, "centre": "Si2", "centre's_charge": 0.86, "centre's_neighbours": [{"atoms": "Si2–N5", "group": "NH(Si), which leaves", "length_ang": 1.708, "bond_order": 0.9, "charge": -1.16, "hydrogen_bonds_accepted": 0}, {"atoms": "Si2–N1", "group": "NH₃", "length_ang": 1.893, "bond_order": 0.58, "charge": -0.76, "hydrogen_bonds_accepted": 0, "angle_from_the_leaving_atom": 104}, {"atoms": "Si2–Si3", "group": "SiH₃", "length_ang": 2.35, "bond_order": 0.97, "charge": 0.42, "angle_from_the_leaving_atom": 115}, {"atoms": "Si2–Si4", "group": "SiH₃", "length_ang": 2.352, "bond_order": 0.95, "charge": 0.37, "angle_from_the_leaving_atom": 114}, {"atoms": "Si2–O11", "group": "O(P)", "length_ang": 3.367, "bond_order": 0, "charge": -1.06, "hydrogen_bonds_accepted": 1, "angle_from_the_leaving_atom": 77}], "other_imaginary_modes_counted_as_real_per_cm": ["6i"]}, {"point": "intermediate 1", "what": "an adduct", "molecules": "Si₄H₁₅PN₂O₄ + 3 H₂O", "free_energy_at_25_C_kJ_per_mol": {"ωB97M-V": -17.0, "PBE0-D3(BJ)": -17.5, "r²SCAN-D4": -17.8, "LC-ωPBE-D3(BJ)": -22.5, "ωB97M-V in C-PCM": -11.1}, "energy_without_thermal_terms_by_ωB97M-V_kJ_per_mol": -99.0, "centre": "Si2", "centre's_charge": 0.93, "centre's_neighbours": [{"atoms": "Si2–N5", "group": "NH(Si), which leaves", "length_ang": 1.759, "bond_order": 0.77, "charge": -1.14, "hydrogen_bonds_accepted": 1}, {"atoms": "Si2–N1", "group": "NH₃", "length_ang": 2.113, "bond_order": 0.39, "charge": -0.77, "hydrogen_bonds_accepted": 0, "angle_from_the_leaving_atom": 88}, {"atoms": "Si2–Si3", "group": "SiH₃", "length_ang": 2.358, "bond_order": 0.93, "charge": 0.34, "angle_from_the_leaving_atom": 121}, {"atoms": "Si2–Si4", "group": "SiH₃", "length_ang": 2.357, "bond_order": 0.93, "charge": 0.34, "angle_from_the_leaving_atom": 122}, {"atoms": "Si2–O11", "group": "O(P)", "length_ang": 1.83, "bond_order": 0.45, "charge": -0.99, "hydrogen_bonds_accepted": 0, "angle_from_the_leaving_atom": 88}]}, {"point": "saddle 1", "what": "Between the two ends of its descents, H28 moves from O9 to N5.", "unstable_mode_per_cm": "1000i", "that_mode_mostly_changes": ["N5–H28", "O9–H28"], "free_energy_at_25_C_kJ_per_mol": {"ωB97M-V": 0.2, "PBE0-D3(BJ)": -11.0, "r²SCAN-D4": -10.0, "LC-ωPBE-D3(BJ)": -12.3, "ωB97M-V in C-PCM": 5.3}, "energy_without_thermal_terms_by_ωB97M-V_kJ_per_mol": -71.2, "centre": "Si2", "centre's_charge": 0.89, "centre's_neighbours": [{"atoms": "Si2–N5", "group": "NH(Si), which leaves", "length_ang": 1.827, "bond_order": 0.69, "charge": -1.04, "hydrogen_bonds_accepted": 1}, {"atoms": "Si2–N1", "group": "NH₃", "length_ang": 2.111, "bond_order": 0.38, "charge": -0.77, "hydrogen_bonds_accepted": 0, "angle_from_the_leaving_atom": 87}, {"atoms": "Si2–Si3", "group": "SiH₃", "length_ang": 2.348, "bond_order": 0.95, "charge": 0.38, "angle_from_the_leaving_atom": 116}, {"atoms": "Si2–Si4", "group": "SiH₃", "length_ang": 2.348, "bond_order": 0.95, "charge": 0.38, "angle_from_the_leaving_atom": 120}, {"atoms": "Si2–O7", "group": "O(P)", "length_ang": 1.819, "bond_order": 0.48, "charge": -1.0, "hydrogen_bonds_accepted": 0, "angle_from_the_leaving_atom": 92}], "other_changing_bonds": [{"atoms": "N5–H28", "length_ang": 1.318, "bond_order": 0.4}, {"atoms": "O9–H28", "length_ang": 1.196, "bond_order": 0.44}]}, {"point": "intermediate 2", "what": "an adduct", "molecules": "Si₄H₁₅PN₂O₄ + 3 H₂O", "free_energy_at_25_C_kJ_per_mol": {"ωB97M-V": -26.2, "PBE0-D3(BJ)": -28.1, "r²SCAN-D4": -28.6, "LC-ωPBE-D3(BJ)": -33.6, "ωB97M-V in C-PCM": -19.7}, "energy_without_thermal_terms_by_ωB97M-V_kJ_per_mol": -111.4, "centre": "Si2", "centre's_charge": 0.91, "centre's_neighbours": [{"atoms": "Si2–N5", "group": "NH₂(Si), which leaves", "length_ang": 2.079, "bond_order": 0.4, "charge": -0.94, "hydrogen_bonds_accepted": 0}, {"atoms": "Si2–N1", "group": "NH₃", "length_ang": 2.016, "bond_order": 0.46, "charge": -0.77, "hydrogen_bonds_accepted": 0, "angle_from_the_leaving_atom": 173}, {"atoms": "Si2–Si3", "group": "SiH₃", "length_ang": 2.355, "bond_order": 0.95, "charge": 0.36, "angle_from_the_leaving_atom": 93}, {"atoms": "Si2–Si4", "group": "SiH₃", "length_ang": 2.357, "bond_order": 0.94, "charge": 0.36, "angle_from_the_leaving_atom": 91}, {"atoms": "Si2–O7", "group": "O(P)", "length_ang": 1.678, "bond_order": 0.67, "charge": -0.97, "hydrogen_bonds_accepted": 0, "angle_from_the_leaving_atom": 85}]}, {"point": "held point 2", "what": "No lower saddle was found for this part, in which Si2–N5 breaks. In its place this is the structure relaxed with Si2–N5 held apart, from which DFT falls to the bonded side when it's let go.", "force_left_on_that_bond_eV_per_ang": 0.07, "free_energy_at_25_C_kJ_per_mol": {"ωB97M-V": -9.8, "PBE0-D3(BJ)": -13.0, "r²SCAN-D4": -14.6, "LC-ωPBE-D3(BJ)": -11.4, "ωB97M-V in C-PCM": -6.8}, "energy_without_thermal_terms_by_ωB97M-V_kJ_per_mol": -79.4, "centre": "Si2", "centre's_charge": 0.94, "centre's_neighbours": [{"atoms": "Si2–N5", "group": "NH₂(Si), which leaves", "length_ang": 4.218, "bond_order": 0, "charge": -1.06, "hydrogen_bonds_accepted": 0}, {"atoms": "Si2–N1", "group": "NH₃", "length_ang": 1.846, "bond_order": 0.64, "charge": -0.78, "hydrogen_bonds_accepted": 0, "angle_from_the_leaving_atom": 161}, {"atoms": "Si2–Si3", "group": "SiH₃", "length_ang": 2.353, "bond_order": 0.95, "charge": 0.38, "angle_from_the_leaving_atom": 86}, {"atoms": "Si2–Si4", "group": "SiH₃", "length_ang": 2.346, "bond_order": 0.96, "charge": 0.39, "angle_from_the_leaving_atom": 78}, {"atoms": "Si2–O7", "group": "O(P)", "length_ang": 1.649, "bond_order": 0.75, "charge": -0.97, "hydrogen_bonds_accepted": 0, "angle_from_the_leaving_atom": 59}]}, {"point": "the products' complex", "molecules": "Si₃H₁₀PNO₄ + SiH₅N + 3 H₂O", "free_energy_at_25_C_kJ_per_mol": {"ωB97M-V": -17.4, "PBE0-D3(BJ)": -23.6, "r²SCAN-D4": -26.6, "LC-ωPBE-D3(BJ)": -19.7, "ωB97M-V in C-PCM": -12.2}, "energy_without_thermal_terms_by_ωB97M-V_kJ_per_mol": -96.9, "centre": "Si2", "centre's_charge": 0.93, "centre's_neighbours": [{"atoms": "Si2–N5", "group": "NH₂(Si), which leaves", "length_ang": 4.076, "bond_order": 0, "charge": -1.0, "hydrogen_bonds_accepted": 1}, {"atoms": "Si2–N1", "group": "NH₃", "length_ang": 1.846, "bond_order": 0.64, "charge": -0.79, "hydrogen_bonds_accepted": 0}, {"atoms": "Si2–Si3", "group": "SiH₃", "length_ang": 2.345, "bond_order": 0.96, "charge": 0.4}, {"atoms": "Si2–Si4", "group": "SiH₃", "length_ang": 2.352, "bond_order": 0.95, "charge": 0.39}, {"atoms": "Si2–O7", "group": "O(P)", "length_ang": 1.652, "bond_order": 0.75, "charge": -0.96, "hydrogen_bonds_accepted": 1}]}], "barrier": {"at_25_C_kJ_per_mol": {"ωB97M-V": 19.1, "PBE0-D3(BJ)": 23.3, "r²SCAN-D4": 21.2, "LC-ωPBE-D3(BJ)": 22.2, "ωB97M-V in C-PCM": 27.7}, "range_over_the_methods_kJ_per_mol": 8.6, "that_range_as_percent_of_ωB97M-V's_barrier": 45, "by_ωB97M-V_it_runs": "from the separate reactants to held point 1", "its_parts_by_ωB97M-V_kJ_per_mol": {"energy_in_a_vacuum": -2.5, "the_continuum": -48.8, "zero_point_energy": 15.3, "thermal_enthalpy": -1.5, "minus_T_times_entropy": 56.6}, "the_same_rise_by_the_structures'_B3LYP-D4_kJ_per_mol": 10.7}, "rates": [{"celsius": 25, "barrier_by_ωB97M-V_kJ_per_mol": 19.1, "log10_of_the_rate_per_second_with_1_mol_per_L_of_etchant": {"ωB97M-V": 9.5, "PBE0-D3(BJ)": 8.7, "r²SCAN-D4": 9.1, "LC-ωPBE-D3(BJ)": 8.9, "ωB97M-V in C-PCM": 7.9}, "log10_of_the_dilute_rate_constant_from_the_separate_reactants_by_ωB97M-V_L_per_mol_s": 9.5}, {"celsius": 80, "barrier_by_ωB97M-V_kJ_per_mol": 29.9, "log10_of_the_rate_per_second_with_1_mol_per_L_of_etchant": {"ωB97M-V": 8.4, "PBE0-D3(BJ)": 8.8, "r²SCAN-D4": 9.0, "LC-ωPBE-D3(BJ)": 9.0, "ωB97M-V in C-PCM": 7.2}}, {"celsius": 160, "barrier_by_ωB97M-V_kJ_per_mol": 45.8, "log10_of_the_rate_per_second_with_1_mol_per_L_of_etchant": {"ωB97M-V": 7.4, "PBE0-D3(BJ)": 7.8, "r²SCAN-D4": 7.9, "LC-ωPBE-D3(BJ)": 7.9, "ωB97M-V in C-PCM": 6.4}}], "net_reaction": {"about": "That bond's reaction with the neutral reagent, between separate molecules in the continuum with no explicit water, each at 1 mol/L but for water, which is pure. The form of N[Si]([SiH3])([SiH3])OP(=O)(O)O that is used has NH₃(Si) and O(P) in place of the named form's NH₂(Si) and OH(P), since none was found that is clearly lower by ωB97M-V. Against eight measured equilibria, ωB97M-V's net reactions are 28 kJ/mol (109%) too favourable for the four in which HF replaces a borate's OH, and 6 (47%) off on average for the rest.", "smiles": "N[Si]([SiH3])([SiH3])N[SiH3] + O=P(O)(O)O >> N[SiH3] + N[Si]([SiH3])([SiH3])OP(=O)(O)O", "free_energy_at_25_C_kJ_per_mol": {"ωB97M-V": -44.1, "PBE0-D3(BJ)": -43.7, "r²SCAN-D4": -48.3, "LC-ωPBE-D3(BJ)": -45.6, "CCSD(T)": -43.4, "ωB97M-V in C-PCM": -37.3}, "energy_without_thermal_terms_by_ωB97M-V_kJ_per_mol": -58.4}, "other_saddles_or_held_points": {"about": "These are the structures' own B3LYP-D4 energies, with no thermal terms, above the reactants' complex. None is on the paths above.", "list": [{"between": ["intermediate 2", "a side reaction's product"], "is_a_saddle": true, "energy_kJ_per_mol": 28.0, "changing_bonds_ang": ["N–Si 2.21", "N–H 1.47", "O–H 1.10"]}]}, "starts_in_the_search": 11118, "doubts": ["Some of these results are doubtful; see the notes after them."], "series": ["Si–NHSiH₃, with NH₂ or SiH₃ on the centre, in which what changes is the number of SiH₃ groups on the centre", "Si(SiH₃)₂(NH₂)–NHSiH₃ with each etchant"], "structures_ang": {"the separate cluster": ["N -0.532 1.493 1.473", "Si 0.172 0.334 0.401", "Si 2.410 0.087 1.067", "Si 0.047 1.306 -1.734", "N -0.522 -1.265 0.351", "Si -1.806 -1.886 -0.625", "H -1.453 1.881 1.271", "H -0.401 1.407 2.481", "H 3.145 -0.797 0.121", "H 2.504 -0.526 2.422", "H 3.114 1.398 1.110", "H 0.355 0.331 -2.816", "H -1.292 1.896 -2.008", "H 1.046 2.408 -1.817", "H -0.209 -1.891 1.097", "H -1.427 -3.164 -1.283", "H -2.103 -0.870 -1.664", "H -3.049 -2.144 0.152"], "the reactants' complex": ["N 2.580 -0.224 1.335", "Si 1.114 -1.356 1.589", "Si 1.366 -2.214 3.762", "Si 1.323 -2.957 -0.126", "N -0.290 -0.404 1.399", "Si -1.259 0.474 2.532", "O 2.264 0.870 -1.148", "P 0.847 1.096 -1.595", "O 0.287 2.337 -0.756", "O 0.914 1.585 -3.114", "O -0.112 -0.066 -1.466", "O -2.358 2.515 -0.572", "O -1.475 1.782 -4.274", "O -2.611 0.364 -2.229", "H 2.615 0.533 2.030", "H 2.519 0.237 0.378", "H 0.166 -3.014 4.113", "H 1.554 -1.127 4.756", "H 2.564 -3.093 3.771", "H -0.030 -3.317 -0.617", "H 2.151 -2.440 -1.244", "H 1.975 -4.175 0.423", "H -0.498 -0.236 0.400", "H -0.953 1.928 2.546", "H -0.981 -0.077 3.881", "H -2.697 0.311 2.208", "H 3.487 -0.708 1.383", "H -0.713 2.417 -0.713", "H 0.022 1.660 -3.570", "H -2.706 3.314 -0.997", "H -2.645 1.767 -1.149", "H -2.026 1.230 -3.668", "H -1.506 1.331 -5.132", "H -1.704 0.071 -1.929", "H -3.186 -0.416 -2.207"], "held point 1": ["N 1.407 -2.186 3.159", "Si 0.611 -1.217 1.741", "Si -1.547 -0.737 2.537", "Si 0.689 -2.726 -0.062", "N 1.624 0.146 1.558", "Si 3.188 0.265 0.812", "O 0.066 2.627 1.129", "P -0.481 2.136 -0.177", "O -1.413 3.305 -0.762", "O 0.752 2.035 -1.197", "O -1.243 0.833 -0.180", "O -2.133 -0.047 -2.491", "O 0.467 0.321 -3.228", "O -2.745 2.574 -2.975", "H 0.911 -3.061 3.381", "H 1.429 -1.634 4.028", "H -1.730 -1.538 3.780", "H -2.567 -1.172 1.556", "H -1.697 0.696 2.875", "H 2.098 -2.998 -0.449", "H 0.032 -4.003 0.319", "H -0.029 -2.119 -1.208", "H 1.132 1.052 1.629", "H 3.719 1.625 1.063", "H 3.156 0.015 -0.652", "H 4.086 -0.753 1.414", "H 2.384 -2.448 2.963", "H -1.923 3.051 -1.585", "H 0.632 1.403 -1.964", "H -1.857 0.196 -1.558", "H -2.679 -0.844 -2.429", "H 0.515 0.770 -4.085", "H -0.482 0.069 -3.120", "H -3.692 2.773 -2.914", "H -2.680 1.591 -2.909"], "intermediate 1": ["N 0.501 -1.611 2.893", "Si 0.655 -0.439 1.142", "Si 2.799 0.274 1.819", "Si -1.191 0.832 1.870", "N 0.451 -1.922 0.218", "Si 1.201 -2.195 -1.335", "O 2.591 1.956 -1.408", "P 1.139 1.686 -1.292", "O 0.402 2.948 -0.682", "O 0.502 1.427 -2.720", "O 0.747 0.454 -0.453", "O -2.152 3.001 -1.263", "O -1.987 0.541 -2.487", "O -2.271 -1.564 -0.791", "H 0.557 -1.045 3.745", "H 1.245 -2.314 2.965", "H 2.867 1.761 1.835", "H 3.841 -0.217 0.877", "H 3.163 -0.207 3.181", "H -1.840 0.263 3.084", "H -0.739 2.208 2.217", "H -2.227 0.951 0.814", "H 0.356 -2.782 0.759", "H 2.574 -1.642 -1.425", "H 0.404 -1.659 -2.461", "H 1.282 -3.671 -1.494", "H -0.387 -2.122 2.947", "H -0.595 2.988 -0.850", "H -0.428 1.046 -2.691", "H -2.245 2.114 -1.685", "H -2.727 2.973 -0.483", "H -2.101 -0.252 -1.897", "H -2.485 0.352 -3.297", "H -1.379 -1.747 -0.410", "H -2.524 -2.385 -1.241"], "saddle 1": ["N -2.233 2.571 0.629", "Si -0.864 1.051 0.109", "Si -2.238 0.382 -1.673", "Si -0.992 0.159 2.278", "N 0.331 2.380 -0.268", "Si 1.382 3.017 1.024", "O 0.360 -0.241 -0.267", "P 1.549 -0.361 -1.282", "O 1.799 1.073 -1.811", "O 2.832 -0.722 -0.428", "O 1.287 -1.388 -2.339", "O 2.810 -3.079 0.673", "O -0.472 -3.366 -1.823", "O 0.198 -3.787 0.780", "H -3.146 2.176 0.880", "H -1.937 3.133 1.436", "H -1.472 0.514 -2.940", "H -3.495 1.168 -1.795", "H -2.594 -1.052 -1.499", "H 0.331 0.292 2.945", "H -1.310 -1.289 2.171", "H -2.018 0.806 3.138", "H -0.121 3.157 -0.765", "H 0.560 3.461 2.174", "H 2.275 1.915 1.431", "H 2.144 4.151 0.460", "H -2.410 3.236 -0.132", "H 1.136 1.810 -1.142", "H 2.833 -1.656 -0.030", "H 3.248 -3.751 0.129", "H 1.858 -3.366 0.729", "H 0.139 -2.616 -2.044", "H -1.365 -3.003 -1.922", "H -0.289 -3.146 1.322", "H -0.116 -3.631 -0.148"], "intermediate 2": ["N 2.196 -0.623 0.944", "Si 0.722 0.625 0.367", "Si 2.299 2.256 -0.266", "Si -0.140 0.746 2.558", "N -0.878 1.728 -0.370", "Si -0.908 1.918 -2.158", "O 0.272 -0.502 -0.793", "P -0.232 -2.023 -0.795", "O -0.349 -2.472 0.638", "O 0.654 -2.814 -1.709", "O -1.667 -1.919 -1.484", "O -2.573 -1.915 2.033", "O 3.222 -1.836 -1.547", "O -3.081 -0.199 0.006", "H 2.856 -0.225 1.620", "H 2.739 -0.958 0.125", "H 1.648 3.542 -0.629", "H 3.211 2.490 0.885", "H 3.118 1.786 -1.414", "H 0.548 1.887 3.225", "H -1.598 1.016 2.579", "H 0.155 -0.483 3.338", "H -1.729 1.203 -0.093", "H 0.483 1.864 -2.652", "H -1.502 3.237 -2.473", "H -1.721 0.826 -2.721", "H -2.281 -1.290 -1.007", "H 3.313 -1.149 -2.225", "H 1.801 -1.466 1.377", "H -1.746 -2.185 1.547", "H -3.145 -2.697 2.016", "H -0.937 2.636 0.106", "H 2.316 -2.209 -1.684", "H -4.019 -0.034 -0.172", "H -3.047 -0.760 0.826"], "held point 2": ["N 2.033 -0.467 0.910", "Si 0.537 0.613 0.905", "Si -0.418 0.483 3.051", "Si 1.249 2.725 0.170", "N -3.097 2.400 -0.273", "Si -2.466 2.986 -1.761", "O -0.406 -0.080 -0.256", "P -1.543 -1.240 -0.314", "O -1.233 -2.064 -1.530", "O -2.888 -0.609 -0.195", "O -1.275 -2.064 1.031", "O 2.885 -0.832 -1.720", "O 1.137 -3.193 0.966", "O 1.240 -3.019 -1.736", "H 2.767 -0.148 1.556", "H 2.457 -0.519 -0.055", "H -0.070 -0.806 3.697", "H 0.113 1.602 3.871", "H -1.889 0.620 2.922", "H 1.688 2.647 -1.245", "H 0.132 3.688 0.312", "H 2.385 3.148 1.028", "H -3.104 1.383 -0.134", "H -1.158 2.331 -2.003", "H -2.279 4.457 -1.663", "H -3.308 2.736 -2.970", "H -0.423 -2.589 1.040", "H 1.368 -4.018 1.418", "H 1.808 -1.454 1.158", "H 2.308 -1.624 -1.854", "H 2.523 -0.150 -2.306", "H -3.942 2.823 0.109", "H 1.286 -3.338 -0.002", "H 0.296 -2.689 -1.742", "H 1.286 -3.735 -2.386"], "the products' complex": ["N 1.130 -0.141 1.564", "Si -0.250 1.078 1.446", "Si 0.711 3.172 1.012", "Si -1.527 0.856 3.409", "N 0.554 0.975 -2.549", "Si 0.102 0.094 -3.983", "O -1.071 0.624 0.087", "P -2.220 -0.504 -0.201", "O -1.595 -1.301 -1.423", "O -3.449 0.192 -0.676", "O -2.299 -1.355 1.039", "O -0.111 -2.680 1.766", "O 0.596 -2.643 -0.911", "O 2.293 -0.452 -0.968", "H 1.804 0.091 2.306", "H 1.670 -0.205 0.663", "H 1.625 3.531 2.125", "H 1.463 3.125 -0.267", "H -0.384 4.170 0.920", "H -2.939 1.180 3.091", "H -1.414 -0.513 3.966", "H -1.016 1.832 4.407", "H 0.855 1.938 -2.707", "H 1.000 0.562 -5.068", "H -1.308 0.305 -4.406", "H 0.312 -1.357 -3.771", "H -1.012 -2.298 1.575", "H 1.304 -1.960 -0.953", "H 0.778 -1.108 1.763", "H -0.205 -3.269 2.529", "H 0.481 -2.830 0.046", "H -0.128 0.974 -1.785", "H -0.752 -1.826 -1.223", "H 3.227 -0.378 -1.211", "H 1.776 0.119 -1.613"]}, "notes_on_the_results": {"doubts": ["The highest point of the climb is held point 1, and no saddle, so the barrier is only a rough one."]}, "run_times": ["search by a learned potential (OrbMol-v2) plus a model of solvation (35 atoms): 1,134 s on 32 vCPUs (AMD EPYC).", "convergence of saddles, with the descents to their ends, by B3LYP-D4 in C-PCM water, in PySCF, 5 runs (35 atoms): 871 to 1,800 s each on 16 vCPUs (AMD EPYC, Intel Xeon).", "relaxation of the lowest candidates by B3LYP-D4 in C-PCM water, in PySCF, 4 runs (35 atoms): 607 to 1,047 s each on 16 vCPUs (AMD EPYC, Intel Xeon).", "vibrations by B3LYP-D4 in C-PCM water, in PySCF, 7 runs (35 atoms): 1,221 to 2,172 s each on 32 vCPUs (AMD EPYC, Intel Xeon).", "def2-TZVPD single points in PySCF, in four functionals in SMD water, and in ωB97M-V also in C-PCM and a vacuum, 10 runs (35 atoms): 962 to 1,469 s each on 8 vCPUs (AMD EPYC, Intel Xeon).", "search by a learned potential (OrbMol-v2) plus a model of solvation, 7 runs (17 to 35 atoms): 141 to 1,213 s each on 16 vCPUs (AMD EPYC, Intel Xeon).", "relaxed scan of a bond by B3LYP-D4 in C-PCM water, in PySCF (35 atoms): 1,563 s on 16 vCPUs (AMD EPYC).", "relaxation of the lowest candidates by B3LYP-D4 in C-PCM water, in PySCF, 3 runs (18 to 19 atoms): 237 to 352 s each on 8 vCPUs (AMD EPYC, Intel Xeon).", "vibrations by B3LYP-D4 in C-PCM water, in PySCF, 5 runs (17 to 19 atoms): 212 to 399 s each on 16 vCPUs (AMD EPYC).", "relaxation of the lowest candidates by B3LYP-D4 in C-PCM water, in PySCF, 4 runs (7 to 17 atoms): 19 to 276 s each on 4 vCPUs (AMD EPYC, Intel Xeon).", "def2-TZVPD single points in PySCF, in four functionals in SMD water, and in ωB97M-V also in C-PCM and a vacuum, 7 runs (7 to 19 atoms): 45 to 477 s each on 4 vCPUs (AMD EPYC, Intel Xeon).", "search by a learned potential (OrbMol-v2) plus a model of solvation, 2 runs (7 to 8 atoms): 22 to 161 s each on 4 vCPUs (AMD EPYC).", "vibrations by B3LYP-D4 in C-PCM water, in PySCF, 2 runs (7 to 8 atoms): 32 to 79 s each on 4 vCPUs (AMD EPYC)."]}